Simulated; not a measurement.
{"film": "amorphous SiO₂ with one OH group to six Si", "guest": "Sb", "method": "Plane-wave PAW DFT in our DFT code, at Γ, in fixed periodic cells with one added atom of the guest. Many starts were proposed by a learned potential, and r²SCAN found every structure here, with a cutoff of 330 eV, coarse grids and a held total spin. Energies are single points at those structures, with a free spin and the program's search for lower electronic states, in r²SCAN, r²SCAN+rVV10 and PBEsol at 570 eV, and in HSE06 and DD-PBE0 at 510 eV. (The cutoffs are smooth, and the program's warnings quote their upper ends, 10% higher.) Another method may prefer another site, spin or path than r²SCAN's. DD-PBE0 is PBE0 with 1/ε∞ of exact exchange, here 0.47. A full shell with a wide gap was tested for a magnetic state only in r²SCAN. There is no spin–orbit coupling, and no thermal or zero-point term. A cell's highest filled and lowest empty Kohn–Sham levels are given where they lie at the guest, shifted for its images, which can put them outside the gap.", "cells": "The film is modelled by 5 periodic cells, with no surface, which were chosen from 12 for a low energy and a wide gap. Each was built from chosen groups, with no dangling bond, by Wooten, Winer and Weaire's bond switching on our own rough springs, at a chosen 2.15 g/cm³, so its chemistry is assumed, and a deposited film has more defects. The learned potential PET-MAD-S 1.6 then relaxed each, with or without a brief anneal, and kept whichever of 60 or more local disturbances lowered it, and r²SCAN+rVV10 relaxed it to zero stress. This record uses 3 of them.", "check_against_measurements": "We found no measured energy of solution or charge level to check these against. Ten ions' bonds in silica, two silicate glasses and As₂Se₃ were a mean of 3.7% from those in X-ray absorption, and mostly too long, which missed our mark of 3%. The measured ions have compensating charges nearby, which these lack, and six are in a glass of another composition.", "known_errors": "Cells scatter by a median 0.14 eV, and in 10 trials another seed's first search moved the stablest energy by a mean of 0.15 eV (each about 6% of a typical one), and at worst by 0.65 eV. In cells four times as large, 9 energies at charge +1 moved by a mean of 0.02 eV (about 1%), 16 at +2 by 0.10 eV (2%), and 10 at higher charges by 0.25 eV (5%), and at worst by 0.53 eV. About a tenth of charged sites have a potential that is centred away from the guest, and can be further off. VASP's r²SCAN, at the same structures, differed from 21 energies of solution by a mean of 0.04 eV (1.5%). A search twice as hard found a site over 0.1 eV lower for 16 of 81 charges, and ended that much higher for 3. Real films have rarer and deeper sites, and other defects, than a few small cells do, and their density may differ.", "film_alone": {"atoms_in_a_cell": {"Si": 36, "O": 75, "H": 6}, "density_g_per_cm3": 2.2, "r²SCAN_permittivity_at_Γ_as_a_median_of_three_cells": {"static": 3.94, "optical": 2.13}, "gap_at_Γ_eV": {"r²SCAN": 6.36, "r²SCAN+rVV10": 6.23, "PBEsol": 5.64, "HSE06": 7.5, "DD-PBE0": 10.59}}, "definitions": "An energy of solution is that of moving one atom from its own crystal (rhombohedral Sb, relaxed in each semilocal method on a dense mesh), or from the vacuum, to the lowest site found in a cell. Any electrons go to or from the middle of that method's gap. A real contact sets another Fermi level, and each eV higher adds the charge × 1 eV, so a negative energy needn't mean that the metal dissolves. A charge is the whole cell's, and needn't be the guest's oxidation state. Its images are corrected by Kumagai and Oba's scheme. Charges from −1 to +3 were tried. A learned potential relaxed over 100 starts in a cell, in its voids and its bonds, and at each charge r²SCAN relaxed the lowest few and some others. The guest replaces no atom, so a slow reaction with the film could end lower. A charge has values only if r²SCAN leaves no loose electron, hole or spin in the film in at least half of the cells, though the film's own bonds may take up or give a pair of electrons. A level under 0 or over the gap lies in a band. Two of the film's atoms count as bonded up to 0.33 Å over their covalent radii's sum, unless both are Si, Ge, B or P and they share two or more N, O or C neighbours. A bond is listed as broken or made only if their distance also changes by over 0.5 Å, and a metal's contacts with metals, Si or Ge aren't listed.", "stablest_charge_at_mid-gap": {"r²SCAN": "+1", "r²SCAN+rVV10": "+1", "PBEsol": "+1", "HSE06": "+1", "DD-PBE0": "+1"}, "its_mean_energy_of_solution_eV": {"from_its_crystal": {"r²SCAN": 1.76, "r²SCAN+rVV10": 1.58, "PBEsol": 1.88}, "from_the_free_atom": {"r²SCAN": -0.78, "r²SCAN+rVV10": -1.21, "PBEsol": -1.22, "HSE06": -0.77, "DD-PBE0": -1.01}}, "references'_moments_μB": {"the_free_atom": 3.0}, "mean_charge_levels_over_the_valence_edge_eV": {"r²SCAN": {"+3/+1": 0.92, "+1/0": 3.42, "0/−1": 4.77}, "r²SCAN+rVV10": {"+3/+1": 0.92, "+1/0": 3.42, "0/−1": 4.75}, "PBEsol": {"+3/+1": 0.8, "+1/0": 3.28, "0/−1": 4.2}, "HSE06": {"+3/+2": 1.85, "+2/+1": 1.85, "+1/0": 4.33, "0/−1": 5.7}, "DD-PBE0": {"+3/+1": 3.65, "+1/0": 6.2, "0/−1": 7.74}}, "methods_agree_on": {"the_stablest_charge": true, "the_sign_from_its_crystal": true, "the_sign_from_the_free_atom": true}, "by_charge": {"−1": {"mean_from_its_crystal_eV": {"r²SCAN": 3.59, "r²SCAN+rVV10": 3.52, "PBEsol": 3.72}, "mean_from_the_free_atom_eV": {"r²SCAN": 1.05, "r²SCAN+rVV10": 0.73, "PBEsol": 0.62, "HSE06": 1.75, "DD-PBE0": 2.34}, "r²SCAN_lowest_sites": {"cell 1": {"from_its_crystal_eV": 3.84, "charge_correction_in_that_eV": 0.39, "film's_bonds_changed": {"broken": {"O–H": 1}}, "neighbours_Å": "H 1.71, O 2.06, Si 2.58", "guest's_Bader_charge_e": 0.74, "cell's_moment_μB": 0, "highest_filled_level": {"over_the_film's_valence_edge_eV": 3.92, "share_on_the_guest": 0.44}, "atoms_within_3.6_Å_of_the_guest_xyz": "H 1.02 0.37 -1.32; O 1.31 0.94 1.28; Si -1.47 2.03 -0.59; O -1.63 1.03 -2.00; Si 1.92 0.09 2.48; O -1.60 2.54 1.07; O 2.28 -1.42 2.03; O -0.40 3.16 -1.15; O 2.18 -2.56 -0.36"}, "cell 2": {"from_its_crystal_eV": 3.7, "charge_correction_in_that_eV": 0.42, "film's_bonds_changed": {"broken": {"O–H": 1}}, "neighbours_Å": "H 1.72, O 2.09", "guest's_Bader_charge_e": 0.47, "cell's_moment_μB": 0, "highest_filled_level": {"over_the_film's_valence_edge_eV": 5.59, "share_on_the_guest": 0.53}, "atoms_within_3.6_Å_of_the_guest_xyz": "H -0.51 -0.11 1.64; O -0.12 -2.06 -0.33; H 2.01 -0.43 1.23; O 2.89 -0.67 1.68; Si 0.38 -3.43 0.27; O 0.44 1.08 -3.26; O 1.51 2.16 2.28"}, "cell 3": {"from_its_crystal_eV": 3.25, "charge_correction_in_that_eV": 0.42, "film's_bonds_changed": {"broken": {"O–H": 2}}, "neighbours_Å": "H 1.70, H 1.70, O 2.16, O 2.28", "guest's_Bader_charge_e": 1.39, "cell's_moment_μB": 0, "highest_filled_level": {"over_the_film's_valence_edge_eV": 3.17, "share_on_the_guest": 0.47}, "atoms_within_3.6_Å_of_the_guest_xyz": "H 0.28 -1.57 0.59; H -0.45 0.84 1.41; O -2.02 -0.76 -0.02; O 1.94 0.03 1.20; Si -2.40 -1.46 1.34; H 2.27 -1.40 1.81; O 2.39 -0.93 -1.96; O -2.06 -0.49 2.61; Si 3.24 0.86 0.88; O 0.21 -2.34 -2.57"}}}, "0": {"mean_from_its_crystal_eV": {"r²SCAN": 2.01, "r²SCAN+rVV10": 1.88, "PBEsol": 2.34}, "mean_from_the_free_atom_eV": {"r²SCAN": -0.54, "r²SCAN+rVV10": -0.91, "PBEsol": -0.76, "HSE06": -0.19, "DD-PBE0": -0.11}, "r²SCAN_lowest_sites": {"cell 1": {"from_its_crystal_eV": 2.2, "film's_bonds_changed": {"broken": {"O–H": 1}}, "neighbours_Å": "H 1.72, O 2.01", "guest's_Bader_charge_e": 1.08, "cell's_moment_μB": 1.0, "guest's_Hirshfeld_moment_μB": 0.75, "highest_filled_level": {"over_the_film's_valence_edge_eV": 3.2, "share_on_the_guest": 0.62}, "lowest_empty_level": {"over_the_film's_valence_edge_eV": 4.96, "share_on_the_guest": 0.6}, "atoms_within_3.6_Å_of_the_guest_xyz": "H 1.44 0.20 -0.92; O 1.03 -0.69 1.58; H -0.47 -1.70 2.21; O -1.00 -2.34 1.71; O 0.50 2.86 -1.04; O 1.00 -2.79 -1.09; Si 2.48 -1.30 1.90; O -1.39 1.79 -2.57; O 0.06 1.44 3.19"}, "cell 2": {"from_its_crystal_eV": 1.68, "film's_bonds_changed": {"broken": {"O–H": 1}}, "neighbours_Å": "H 1.72, O 1.99", "guest's_Bader_charge_e": 1.07, "cell's_moment_μB": 1.0, "guest's_Hirshfeld_moment_μB": 0.81, "highest_filled_level": {"over_the_film's_valence_edge_eV": 3.15, "share_on_the_guest": 0.68}, "lowest_empty_level": {"over_the_film's_valence_edge_eV": 4.99, "share_on_the_guest": 0.67}, "atoms_within_3.6_Å_of_the_guest_xyz": "H 0.25 -0.30 1.67; O 0.21 -1.92 -0.50; Si 0.51 -3.37 0.10; O 1.57 2.19 2.12; O -2.00 -2.18 1.83; O 0.50 1.02 -3.34"}, "cell 3": {"from_its_crystal_eV": 2.13, "film's_bonds_changed": {"broken": {"O–H": 1}}, "neighbours_Å": "H 1.71, O 2.00", "guest's_Bader_charge_e": 1.08, "cell's_moment_μB": 1.0, "guest's_Hirshfeld_moment_μB": 0.69, "highest_filled_level": {"over_the_film's_valence_edge_eV": 2.7, "share_on_the_guest": 0.5}, "lowest_empty_level": {"over_the_film's_valence_edge_eV": 4.41, "share_on_the_guest": 0.5}, "atoms_within_3.6_Å_of_the_guest_xyz": "H 0.48 -0.34 -1.61; O -1.04 -1.70 0.24; H 1.73 -0.57 1.57; O -0.76 -1.17 2.77; Si -1.33 -2.28 1.71; O -2.86 1.35 -0.41; O 0.47 3.23 -0.22; O 2.54 -0.64 2.12; O -1.48 2.87 1.39; O -2.17 0.59 -2.76"}}}, "+1": {"mean_from_its_crystal_eV": {"r²SCAN": 1.76, "r²SCAN+rVV10": 1.58, "PBEsol": 1.88}, "mean_from_the_free_atom_eV": {"r²SCAN": -0.78, "r²SCAN+rVV10": -1.21, "PBEsol": -1.22, "HSE06": -0.77, "DD-PBE0": -1.01}, "r²SCAN_lowest_sites": {"cell 1": {"from_its_crystal_eV": 2.09, "charge_correction_in_that_eV": 0.4, "film's_bonds_changed": {"broken": {"O–H": 1}}, "neighbours_Å": "H 1.72, O 1.94, O 2.19", "guest's_Bader_charge_e": 1.76, "cell's_moment_μB": 0, "highest_filled_level": {"over_the_film's_valence_edge_eV": -0.33, "share_on_the_guest": 0.31}, "lowest_empty_level": {"over_the_film's_valence_edge_eV": 4.04, "share_on_the_guest": 0.5}, "atoms_within_3.6_Å_of_the_guest_xyz": "H -1.15 -0.41 -1.20; O -0.36 -1.53 1.14; O -1.72 0.89 1.03; H -1.66 1.85 1.32; O 1.33 -2.08 -1.41; O 2.76 0.81 1.26; Si -1.77 -2.14 1.68; Si -3.22 0.19 0.75; O 0.52 1.98 2.68; O -2.97 -1.39 0.87; H 3.02 1.47 0.60; O 0.87 3.08 -1.33; O -1.17 -2.91 -1.70"}, "cell 2": {"from_its_crystal_eV": 1.82, "charge_correction_in_that_eV": 0.39, "film's_bonds_changed": {"broken": {"O–H": 2}, "made": {"O–H": 1}}, "neighbours_Å": "H 1.72, O 1.94, O 2.33, O 2.47", "guest's_Bader_charge_e": 1.75, "cell's_moment_μB": 0, "highest_filled_level": {"over_the_film's_valence_edge_eV": -0.66, "share_on_the_guest": 0.35}, "lowest_empty_level": {"over_the_film's_valence_edge_eV": 4.47, "share_on_the_guest": 0.45}, "atoms_within_3.6_Å_of_the_guest_xyz": "H 0.22 0.82 -1.49; O 1.84 -0.55 0.26; O -0.44 -1.76 -1.46; O 0.57 2.23 0.90; H -0.40 -1.54 -2.40; Si 3.17 -0.52 -0.65; O 2.85 0.41 -1.93; O 0.55 -3.44 0.21; Si -0.60 2.90 1.91; O -2.22 -0.61 2.71; O -1.23 1.77 2.84; Si -0.42 -3.40 -1.05"}, "cell 3": {"from_its_crystal_eV": 1.38, "charge_correction_in_that_eV": 0.38, "film's_bonds_changed": {"broken": {"Si–O": 1, "O–H": 3}, "made": {"Si–O": 1, "O–H": 2}}, "neighbours_Å": "H 1.72, O 1.94, O 2.36, O 2.37", "guest's_Bader_charge_e": 1.79, "cell's_moment_μB": 0, "highest_filled_level": {"over_the_film's_valence_edge_eV": -0.2, "share_on_the_guest": 0.35}, "lowest_empty_level": {"over_the_film's_valence_edge_eV": 4.77, "share_on_the_guest": 0.46}, "atoms_within_3.6_Å_of_the_guest_xyz": "H 0.35 -0.29 -1.66; O 1.27 -1.25 0.76; O 1.99 1.23 -0.27; O -1.31 -1.94 -0.37; H -0.94 -2.51 -1.07; H 2.50 1.35 0.55; O -1.59 -1.51 2.08; O -0.37 2.90 -1.02; Si 2.85 -1.45 1.01; Si -1.97 -2.64 0.99; O -2.30 2.52 0.62"}}}, "+2": {"mean_from_its_crystal_eV": {"r²SCAN": 4.07, "r²SCAN+rVV10": 3.82, "PBEsol": 3.95}, "mean_from_the_free_atom_eV": {"r²SCAN": 1.53, "r²SCAN+rVV10": 1.03, "PBEsol": 0.85, "HSE06": 1.13, "DD-PBE0": 0.67}, "r²SCAN_lowest_sites": {"cell 1": {"from_its_crystal_eV": 3.88, "charge_correction_in_that_eV": 1.44, "film's_bonds_changed": {"broken": {"O–H": 1}, "made": {"O–H": 1}}, "neighbours_Å": "O 1.95, O 2.12", "guest's_Bader_charge_e": 1.44, "cell's_moment_μB": 1.0, "guest's_Hirshfeld_moment_μB": 0.73, "highest_filled_level": {"over_the_film's_valence_edge_eV": 0.69, "share_on_the_guest": 0.62}, "lowest_empty_level": {"over_the_film's_valence_edge_eV": 2.45, "share_on_the_guest": 0.63}, "atoms_within_3.6_Å_of_the_guest_xyz": "O -0.40 -1.32 1.37; O 1.64 0.40 1.28; H 1.28 0.99 2.00; O 1.51 -2.25 -1.39; O -1.07 -2.75 -1.26; O 1.00 2.94 -1.11; Si -1.65 -2.11 2.02; O -3.38 0.47 -0.33; H -2.25 1.86 1.80; Si 3.05 -0.47 1.66; O -2.70 1.01 2.10; O 3.15 -1.62 0.55"}, "cell 2": {"from_its_crystal_eV": 4.27, "charge_correction_in_that_eV": 1.62, "film's_bonds_changed": "none", "neighbours_Å": "O 2.14, O 2.29, O 2.43", "guest's_Bader_charge_e": 1.51, "cell's_moment_μB": 1.0, "guest's_Hirshfeld_moment_μB": 0.79, "highest_filled_level": {"over_the_film's_valence_edge_eV": -0.55, "share_on_the_guest": 0.69}, "lowest_empty_level": {"over_the_film's_valence_edge_eV": 1.36, "share_on_the_guest": 0.7}, "atoms_within_3.6_Å_of_the_guest_xyz": "O 1.89 -0.84 0.55; O -0.43 -1.80 -1.36; O 0.58 2.11 1.04; H 1.88 -1.53 1.28; H -0.54 -1.55 -2.29; O 2.55 0.30 -1.57; Si 3.23 -0.69 -0.50; Si -0.62 2.81 2.02; O 0.55 -3.51 0.26; O -2.20 -0.68 2.72; Si 1.96 2.96 0.51"}, "cell 3": {"from_its_crystal_eV": 4.05, "charge_correction_in_that_eV": 1.59, "film's_bonds_changed": "none", "neighbours_Å": "O 2.17, O 2.22, O 2.58", "guest's_Bader_charge_e": 1.51, "cell's_moment_μB": 1.0, "guest's_Hirshfeld_moment_μB": 0.8, "highest_filled_level": {"over_the_film's_valence_edge_eV": -0.25, "share_on_the_guest": 0.71}, "lowest_empty_level": {"over_the_film's_valence_edge_eV": 1.67, "share_on_the_guest": 0.71}, "atoms_within_3.6_Å_of_the_guest_xyz": "O 1.59 -0.93 1.15; O -1.14 -1.89 -0.13; O 2.35 1.08 -0.03; H -0.83 -2.48 -0.87; H 1.72 -1.84 1.52; O -1.40 -1.34 2.25; O -0.21 2.97 -0.69; Si 3.06 -0.11 0.88; Si -1.88 -2.53 1.27; O 2.26 -2.00 -1.73; O -2.16 2.62 0.89"}}}, "+3": {"mean_from_its_crystal_eV": {"r²SCAN": 6.29, "r²SCAN+rVV10": 5.97, "PBEsol": 5.92}, "mean_from_the_free_atom_eV": {"r²SCAN": 3.75, "r²SCAN+rVV10": 3.18, "PBEsol": 2.82, "HSE06": 3.04, "DD-PBE0": 2.28}, "r²SCAN_lowest_sites": {"cell 1": {"from_its_crystal_eV": 6.1, "charge_correction_in_that_eV": 3.32, "film's_bonds_changed": {"broken": {"O–H": 1}, "made": {"O–H": 1}}, "neighbours_Å": "O 1.89, O 2.17, O 2.18, O 2.51", "guest's_Bader_charge_e": 2.08, "cell's_moment_μB": 0, "lowest_empty_level": {"over_the_film's_valence_edge_eV": 1.68, "share_on_the_guest": 0.54}, "atoms_within_3.6_Å_of_the_guest_xyz": "O -0.55 -0.86 1.59; O 1.36 -1.50 -0.80; O 1.54 0.70 1.37; O -1.07 -2.02 -1.03; H 1.11 1.32 2.03; Si 0.33 -2.90 -0.94; Si -1.83 -1.63 2.29; Si 3.10 -1.37 -0.73; O -3.42 1.05 -0.04; O 3.30 -1.12 0.86; Si 3.03 0.07 1.94"}, "cell 2": {"from_its_crystal_eV": 6.58, "charge_correction_in_that_eV": 3.24, "film's_bonds_changed": {"broken": {"Si–O": 1}, "made": {"Si–O": 1}}, "neighbours_Å": "O 1.90, O 2.24, O 2.27, O 2.51", "guest's_Bader_charge_e": 2.11, "cell's_moment_μB": 0, "lowest_empty_level": {"over_the_film's_valence_edge_eV": 1.84, "share_on_the_guest": 0.56}, "atoms_within_3.6_Å_of_the_guest_xyz": "O 0.82 1.30 1.11; O 1.91 -0.66 -0.98; O 0.16 1.70 -1.50; O -1.82 -0.24 1.71; O -2.71 0.39 -0.52; H -0.65 2.01 -1.95; O 0.20 -0.79 -2.77; H 2.79 -0.71 -0.56; O 0.16 -1.48 2.73; Si 1.72 2.64 0.72; Si 1.79 -0.55 -2.67; Si -3.21 -0.37 0.83; O 2.52 2.25 -0.66; Si 1.71 2.20 -2.06; Si -1.31 -0.93 3.12"}, "cell 3": {"from_its_crystal_eV": 6.18, "charge_correction_in_that_eV": 3.27, "film's_bonds_changed": {"broken": {"Si–O": 1, "O–H": 1}, "made": {"Si–O": 1, "O–H": 1}}, "neighbours_Å": "O 1.91, O 1.96, O 2.31", "guest's_Bader_charge_e": 2.1, "cell's_moment_μB": 0, "lowest_empty_level": {"over_the_film's_valence_edge_eV": 1.84, "share_on_the_guest": 0.56}, "atoms_within_3.6_Å_of_the_guest_xyz": "O 1.32 0.50 -1.29; O 0.69 -1.83 -0.07; O 1.42 0.28 1.80; O -0.97 2.52 0.48; H 1.19 1.00 2.41; Si 2.25 -2.23 -0.14; O -1.28 2.09 -2.15; O -2.44 -2.27 0.72; Si -1.99 2.67 -0.82; Si 1.85 0.73 -2.83; Si 2.54 -0.91 2.35; O 3.14 -1.45 0.95"}}}}, "doubts": ["Some of these results are doubtful; see the notes after them."], "notes_on_the_results": {"doubts": ["At charge −1 in cell 3, the film ends 0.06 eV lower in r²SCAN once the guest is taken out again, and that gain isn't counted.", "At charge 0 in cell 3, the film ends 0.06 eV lower in r²SCAN once the guest is taken out again, and that gain isn't counted.", "At charge +1 in cell 3, the film ends 0.08 eV lower in r²SCAN once the guest is taken out again, and that gain isn't counted.", "At charge +3 in cell 3, the film ends 0.05 eV lower in r²SCAN once the guest is taken out again, and that gain isn't counted."]}, "run_times": ["the guest's starting places, by geometry alone, 3 runs: 8 to 9 s each on 4 vCPUs (AMD EPYC 9755).", "relaxations with a learned potential, and not DFT, 30 runs (118 atoms): 5 to 29 s each on one shared H100.", "relaxations at each charge, in r²SCAN at the searches' cutoff, in our DFT code, 3 runs (118 atoms): 153 to 180 s each on one H100.", "single points in r²SCAN, then r²SCAN+rVV10, then PBEsol, with the search for lower states, in our DFT code, 18 runs (117 to 118 atoms): 43 to 299 s each on 8 vCPUs (AMD EPYC, AMD EPYC 9755, Intel Xeon).", "single points in HSE06, then DD-PBE0, with the search for lower states, in our DFT code, 3 runs (117 atoms): 13 to 15 s each on one H200.", "relaxations at each charge, in r²SCAN at the searches' cutoff, in our DFT code, 3 runs (118 atoms): 822 to 962 s each on 4 vCPUs (AMD EPYC 9755).", "single points in HSE06, then DD-PBE0, with the search for lower states, in our DFT code, 15 runs (118 atoms): 15 to 48 s each on one H100.", "relaxations of the film with the guest taken out, in r²SCAN at the searches' cutoff, in our DFT code, 3 runs (117 atoms): 684 to 961 s each on 4 vCPUs (AMD EPYC 9755).", "single points in r²SCAN, with the search for lower states, in our DFT code, 3 runs (117 atoms): 211 to 340 s each on 8 vCPUs (AMD EPYC 9755).", "the free atom in r²SCAN, in our DFT code (1 atoms): 38 s on 8 vCPUs (AMD EPYC).", "the free atom in r²SCAN+rVV10, in our DFT code (1 atoms): 64 s on 8 vCPUs (AMD EPYC).", "the free atom in PBEsol, in our DFT code (1 atoms): 25 s on 8 vCPUs (AMD EPYC).", "the free atom in HSE06, in our DFT code (1 atoms): 30 s on 8 vCPUs (AMD EPYC).", "the free atom in DD-PBE0, in our DFT code (1 atoms): 51 s on 8 vCPUs (AMD EPYC).", "the guest's own crystal, relaxed in r²SCAN, in our DFT code (2 atoms): 23 s on 8 vCPUs (AMD EPYC).", "the guest's own crystal, relaxed in r²SCAN+rVV10, in our DFT code (2 atoms): 21 s on 8 vCPUs (AMD EPYC).", "the guest's own crystal, relaxed in PBEsol, in our DFT code (2 atoms): 15 s on 8 vCPUs (AMD EPYC)."]}